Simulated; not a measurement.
{"formula": "Tl2Mg(SeO3)2", "space_group": "R-3m", "property": "effective masses", "method": {"name": "r²SCAN without spin–orbit coupling or phonons, as the bare bands' conductivity masses, averaged over each edge's carriers at 300 K", "program": "The DFT code and BoltzTraP2 26.3.1", "known_error": "Without spin–orbit coupling, masses in compounds of Tl, Pb, Bi, Po or At can be far off, and in our tests on two lead chalcogenides were about four times the measured ones or more."}, "notes": ["A carrier's mass is the harmonic mean over directions.", "The distance to the next band is the least at one k-point, among the states within 0.1 eV of the edge.", "Spin–orbit coupling on its heavy atoms can change the masses markedly.", "Coordinates of k are in the reciprocal axes of the conventional cell.", "The remaining notes are on the crystal's structure and ground state.", "The gap in r²SCAN is typically 20 to 30% too narrow, by our tests.", "With spin–orbit coupling a gap in r²SCAN is usually too narrow, so it needn't be nearer the real one than the gap without."], "caution": "Some of these results are doubtful; see the notes after them.", "structure": {"cell": {"a": 5.568, "c": 19.464}, "sites": [["Tl", "6c", 0, 0, 0.1959], ["Mg", "3a", 0, 0, 0], ["Se", "6c", 0, 0, 0.3646], ["O", "18h", 0.1602, 0.8398, 0.599]], "relaxed_in": "r²SCAN", "starting_structure": "a guess, made by putting other elements into another crystal's structure, and relaxing or resizing it with learned potentials"}, "values": {"electron_mass_mₑ": 1.3, "electron_masses_by_direction_mₑ": {"in the ab plane": 1.3, "along c": 1.2}, "electron_density_of_states_mass_mₑ": 7.8, "effective_density_of_conduction_states_at_300_K_per_cm3": 5.4e+20, "conduction_bottom_at": "near k = (0.37, 0, 0.9)", "distance_to_the_next_conduction_band_eV": 0.05, "hole_mass_mₑ": 1.4, "hole_masses_by_direction_mₑ": {"in the ab plane": 2.0, "along c": 0.92}, "hole_density_of_states_mass_mₑ": 1.7, "effective_density_of_valence_states_at_300_K_per_cm3": 5.7e+19, "valence_top_at": "Γ", "distance_to_the_next_valence_band_eV": 0.47}, "ground_state": {"method": "r²SCAN", "program": "dft", "energy_above_hull_meV_per_atom": 0, "magnetic_order": "none"}, "notes_on_the_results": {"notes": ["HSE06 puts the conduction bottom near k = (0.33, 0.33, 0), so the electrons' masses may differ from these.", "With spin–orbit coupling the conduction bottom is at Γ, so the electrons' masses may differ from these."]}, "run_times": {"this_property": ["r²SCAN single point with band energies, 2 runs (11 atoms, 4×4×4 k-mesh): 8 s (bands at 1 k-point) and 15 s (bands at 40 k-points) on 4 vCPUs (Intel Xeon).", "r²SCAN single point with band energies, 4 runs (11 atoms, 4×4×4 k-mesh): from 8 s to 15 s (both of those: bands at 320 k-points) on 16 vCPUs, summing to 42 s.", "BoltzTraP2, band interpolation and Boltzmann transport (11 atoms, 3 bands, 525 irreducible k-points): 5 s on 4 vCPUs (AMD EPYC).", "Together these used 13 vCPU-minutes."]}}